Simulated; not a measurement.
{"formula": "La3Pt4Al7", "space_group": "C2/m", "property": "relaxed structure and formation energy", "method": {"name": "r²SCAN", "program": "dft", "known_error": "On alloys and other crystals with few anions or none in our tests, it missed measured formation enthalpies by 0.05 eV per atom and volumes by 1.5% on average. Its competing phases and elements may have used any of our builds. Put on one zero, their energies agreed within 0.13 meV per atom in nine of ten, but about one magnetic run in fifty ended in another state."}, "notes": ["A learned potential took the relaxation's first steps, and DFT finished it. No distortion of lower symmetry was looked for, except any that an order of spins or orbitals brings, so the crystal may be unstable against one.", "The values with spin–orbit coupling rest on a further run, with no atom moved. All the others leave it out.", "The hull is built from a list of measured and predicted phases of these elements, in the same method. Most of those were relaxed by a learned potential and then loosely by DFT, which in a few left the potential's cell as it was.", "In our tests the cohesive energies of 22 transition metals missed by 0.4 eV per atom on average, and a compound carries its elements' errors in proportion.", "The states at the Fermi level are averaged over about 0.1 eV.", "A label such as La1 counts that element's sites, in the structure's order.", "The formation energy is relative to double hcp La, fcc Pt and fcc Al.", "Our list of phases has no other structure of this formula, so none was compared."], "structure": {"cell": {"a": 15.973, "b": 4.346, "c": 9.635, "beta": 124.55}, "sites": [["La", "2a", 0, 0, 0], ["La", "4i", 0.3086, 0, 0.3043], ["Pt", "4i", 0.118, 0, 0.8465], ["Pt", "4i", 0.3415, 0, 0.7157], ["Al", "2c", 0, 0, 0.5], ["Al", "4i", 0.1565, 0, 0.426], ["Al", "4i", 0.3198, 0, 0.9761], ["Al", "4i", 0.4957, 0, 0.7066]], "relaxed_in": "r²SCAN", "before_relaxation": {"source": "a calculated one from the Alexandria database", "space_group": "C2/m", "cell": {"a": 16.027, "b": 4.359, "c": 9.624, "beta": 124.3}, "sites": [["La", "2a", 0, 0, 0], ["La", "4i", 0.3099, 0, 0.3054], ["Pt", "4i", 0.1191, 0, 0.8475], ["Pt", "4i", 0.3417, 0, 0.7168], ["Al", "2c", 0, 0, 0.5], ["Al", "4i", 0.1577, 0, 0.4279], ["Al", "4i", 0.32, 0, 0.9739], ["Al", "4i", 0.496, 0, 0.7072]]}}, "values": {"formation_energy_eV_per_atom": -1.015, "energy_above_hull_meV_per_atom": 50, "cohesive_energy_eV_per_atom": 5.28, "band_gap_eV": 0.0, "states_at_fermi_level_per_eV_per_atom": 0.48, "unenhanced_sommerfeld_coefficient_mJ_per_K2_per_mol_of_atoms": 1.14, "density_g_per_cm3": 8.36, "volume_Å3_per_atom": 19.67, "magnetic_order": "none", "formation_energy_with_spin_orbit_eV_per_atom": -1.008, "band_gap_with_spin_orbit_eV": 0.0, "states_at_fermi_level_with_spin_orbit_per_eV_per_atom": 0.48, "dimensions_of_bonding": 3, "is_polar": false, "nearest_neighbours_Å": {"Pt–Al": 2.51, "La–Pt": 2.98, "La–Al": 3.15}, "neighbours": {"La1": "6 Pt (2 at 2.98 and 4 at 3.28 Å) and 10 Al (2 at 3.38, 4 at 3.51 and 4 at 3.53 Å)", "La2": "10 Al at 3.15 to 3.33 Å and 4 Pt (2 at 3.16 and 2 at 3.18 Å)", "Pt1": "6 Al at 2.59 to 2.75 Å and 3 La (1 at 2.98 and 2 at 3.18 Å)", "Pt2": "5 Al at 2.51 to 2.72 Å and 4 La (2 at 3.16 and 2 at 3.28 Å)", "Al1": "2 Pt at 2.75 Å, 6 Al (2 at 2.96 and 4 at 2.97 Å) and 4 La at 3.33 Å [distorted cuboctahedron]", "Al2": "3 Pt (2 at 2.58 and 1 at 2.68 Å), 5 Al (3 at 2.96 and 2 at 3.29 Å) and 4 La (2 at 3.18, 1 at 3.24 and 1 at 3.38 Å)", "Al3": "4 Pt (2 at 2.59 and 2 at 2.72 Å), 1 Al at 2.79 Å and 5 La (2 at 3.15, 1 at 3.27 and 2 at 3.51 Å) [2 more Al at 3.33 Å]", "Al4": "3 Pt (1 at 2.51 and 2 at 2.71 Å), 5 Al (1 at 2.79, 2 at 2.96 and 2 at 2.97 Å) and 4 La (1 at 3.19, 1 at 3.29 and 2 at 3.53 Å)"}, "lowest_mixture_of_other_formulas": [{"formula": "LaPtAl2", "space_group": "Cmcm", "share_of_atoms": 0.612, "formation_energy_eV_per_atom": -1.019, "structure_is_by_analogy": true}, {"formula": "LaPt3Al5", "space_group": "Pnma", "share_of_atoms": 0.276, "formation_energy_eV_per_atom": -1.117, "structure_is_by_analogy": true}, {"formula": "La3Pt4Al4", "space_group": "Immm", "share_of_atoms": 0.112, "formation_energy_eV_per_atom": -1.185, "structure_is_from": "Alexandria"}], "energy_above_that_mixture_meV_per_atom": 50}, "notes_on_the_results": {"notes": ["The relaxed crystal is itself among the listed phases, one from Alexandria.", "No lower state came from starting with parallel or opposed spins."]}, "run_times": {"relaxation_and_ground_state": ["The learned potential PET-MAD, first guess at the structure, which DFT may not use (14 atoms): 11 s on 4 vCPUs (Intel Xeon).", "r²SCAN single point, 4 runs (14 atoms): from 13 s (135 k-points, light settings) to 19 s (40 k-points, spin-polarised) on 4 vCPUs (AMD EPYC), summing to 64 s.", "r²SCAN single point, 11 runs: from 8 s (14 atoms, 160 k-points, light settings) to 29 s (28 atoms, 72 k-points, spin-polarised, light settings) on 16 vCPUs (AMD EPYC), summing to 2.9 min.", "r²SCAN relaxation (14 atoms, 135 k-points, 6 steps): 15 s on 16 vCPUs (AMD EPYC).", "r²SCAN single point with band energies (14 atoms, 160 k-points, bands at 241 k-points): 15 s on 16 vCPUs (AMD EPYC).", "r²SCAN single point with density of states (14 atoms, 81 k-points, 648-point k-mesh for the density of states): 13 s on 16 vCPUs (AMD EPYC).", "r²SCAN+SOC single point with density of states (14 atoms, 81 k-points, 648-point k-mesh for the density of states): 52 s on 16 vCPUs (AMD EPYC).", "Together these used 77 vCPU-minutes."]}}